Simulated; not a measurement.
{"material": "amorphous Ga₂Ti₂O₇ on monolayer WS₂", "family": "amorphous insulators on monolayer channels", "design": {"channel": "WS2", "host": "Ga", "guest": "Ti", "share": 0.5, "nitrogen": 0}, "what": "one periodic stack of amorphous Ga₂Ti₂O₇ and monolayer WS₂, with two interfaces", "formula": "Ga22Ti22W12H8O81S24", "method": "A stack is periodic, with one perfect trigonal prismatic sheet of 12 formula units between the two faces of a film of the insulator. The film was melted and quenched alone by the learned potential PET-MAD, with every mass set to 25 u, and four hydrogens on each face, which extra anions balance (two H₂O in an oxide). Restraints kept it within 21 Å, the anions apart, and each hydrogen on an anion near its face. That potential, with D3's dispersion, laid the sheet on the film and set the stack's height. Then r²SCAN+rVV10 relaxed its atoms for up to about eight steps at Γ, and r²SCAN at one other k-point lined up the sheet and the film's middle by the potentials at their atoms. The insulator's edges are medians over 6 cells of the glass alone, which PET-MAD quenched and r²SCAN relaxed. They are from PBE0 with 1/ε∞ of exact exchange, in one snapshot of PET-MAD's zero-point and 300 K vibrations. The sheet is cut from the 2H crystal, as r²SCAN+rVV10 relaxes that. Its edges are the free sheet's in HSE06, each moved as spin–orbit coupling moves r²SCAN's. The code is our DFT code, but for the crystal, the spin–orbit shifts and the glass's ε∞, which are VASP's.", "check_against_measurements": {"summary": "This method failed its check, against 20 barriers for holes by photoemission on MoS₂ and WS₂ of one or more layers. A change of insulator was 1.31 eV off (root mean square), where 0.5 was allowed and predicting no change gives 1.28. The values were 1.0 eV off, and the worst, one each of TiO₂ and ZnO, 2.5 eV. Three changes of channel on silica were 0.95 eV off, against 0.57. Six conduction edges by internal photoemission were from 0.4 eV too low to 1.4 eV too high. These figures are from before hydrogen was tethered to the anions in the melt. The channel's gap, which the barrier for electrons subtracts, is unchecked, as are the density, the permittivity and the bonds.", "properties": {}}, "caveats": ["The barriers rest on the dipoles of the film's faces, which the potential and the assumed amount of hydrogen set, and the standard errors leave that out. The potential feels no long-range field, and nothing keeps a film unpolarised. So a stack's barriers are for the film's middle, between faces whose own can differ by 2 eV. An insulator that is grown on a sheet may meet it quite differently, and its screening of the sheet's gap isn't included.", "A stack has a gap if r²SCAN gives it over 0.3 eV at its one k-point. The others are averaged in, and the mean is unsound if they are the majority.", "By our own rule, a cell is partly crystallised if its cations' strongest Bragg peak is over half a perfect crystal's. Glassy ones have 0.15 to 0.4 of it, and some lie between.", "The hybrid's gaps of these glasses can miss those of real films by about 2 eV either way. Silica's is 9.9 eV against a measured 8.9 (Afanas'ev and Stesmans, 2000).", "The quick quench leaves defects in some films, such as molecules of water, or silicon with under four anions."], "this_stack": {"electron_barrier_ev": 0.565, "hole_barrier_ev": 2.708, "r2scan_gap_at_one_k_point_ev": 1.715}, "mean_of_all_stacks": {"electron_barrier_ev": 0.601, "hole_barrier_ev": 2.67, "percent_with_a_gap": 100.0}, "partly_crystallised": false, "strongest_bragg_peak_of_the_cations": 0.456, "closest_pair_across_without_hydrogen": {"atoms": "S–O", "angstrom": 2.9}, "hydrogens_on_no_anion": 0, "oxygens_with_two_or_more_hydrogens": 1, "quench_ps": 15.0, "structure_from_learned_potential": {"lattice_angstrom": [[10.97, 0.0, 0.0], [-5.485, 9.5, 0.0], [0.0, 0.0, 24.996]], "sites_fractional": [["W", 0.1638, 0.6571, 0.0694], ["S", 0.8293, 0.3228, 0.0067], ["S", 0.831, 0.3252, 0.1312], ["W", 0.3299, 0.9896, 0.0706], ["S", 0.9977, 0.6575, 0.0066], ["S", 0.9969, 0.6569, 0.1318], ["W", 0.1648, 0.1571, 0.0691], ["S", 0.8308, 0.8235, 0.0065], ["S", 0.8304, 0.8238, 0.1318], ["W", 0.3303, 0.4903, 0.0692], ["S", 0.9972, 0.1571, 0.0066], ["S", 0.9972, 0.1566, 0.1302], ["W", 0.4974, 0.8236, 0.0697], ["S", 0.164, 0.4907, 0.0065], ["S", 0.1635, 0.4904, 0.1314], ["W", 0.4971, 0.3243, 0.0699], ["S", 0.1655, 0.9904, 0.0072], ["S", 0.163, 0.9906, 0.1322], ["W", 0.6641, 0.6571, 0.0692], ["S", 0.3316, 0.3237, 0.0068], ["S", 0.33, 0.3242, 0.1319], ["W", 0.8295, 0.9892, 0.069], ["S", 0.4974, 0.6575, 0.0069], ["S", 0.4972, 0.6566, 0.1319], ["W", 0.6643, 0.1569, 0.0701], ["S", 0.3312, 0.825, 0.0074], ["S", 0.3301, 0.8228, 0.1325], ["W", 0.8306, 0.4911, 0.0689], ["S", 0.4969, 0.1561, 0.0093], ["S", 0.4977, 0.1581, 0.1328], ["W", 0.9971, 0.8235, 0.0694], ["S", 0.6626, 0.4893, 0.0067], ["S", 0.6644, 0.4911, 0.1318], ["W", 0.9972, 0.3246, 0.0687], ["S", 0.6631, 0.9908, 0.007], ["S", 0.6647, 0.9908, 0.1321], ["O", 0.3907, 0.0543, 0.4503], ["O", 0.1947, 0.6198, 0.5754], ["O", 0.9214, 0.384, 0.5799], ["Ga", 0.6363, 0.2913, 0.327], ["O", 0.1197, 0.7726, 0.8005], ["Ga", 0.0169, 0.3237, 0.7217], ["O", 0.7134, 0.8514, 0.4997], ["O", 0.5075, 0.8892, 0.5483], ["O", 0.9886, 0.3185, 0.2274], ["Ga", 0.0007, 0.0416, 0.7367], ["O", 0.5492, 0.9423, 0.3752], ["O", 0.2222, 0.6189, 0.8129], ["O", 0.4713, 0.7434, 0.454], ["O", 0.6668, 0.829, 0.6018], ["O", 0.273, 0.6557, 0.7127], ["O", 0.7682, 0.4768, 0.7053], ["Ti", 0.099, 0.5083, 0.4069], ["O", 0.1685, 0.0836, 0.3078], ["Ti", 0.7115, 0.9741, 0.5506], ["Ti", 0.616, 0.675, 0.4745], ["Ga", 0.2097, 0.6369, 0.3036], ["Ti", 0.3153, 0.3998, 0.5109], ["Ga", 0.4765, 0.0623, 0.3856], ["O", 0.4008, 0.7089, 0.2926], ["Ti", 0.3565, 0.7204, 0.5112], ["O", 0.3854, 0.0086, 0.82], ["O", 0.1687, 0.1451, 0.7024], ["Ti", 0.0696, 0.8655, 0.6627], ["O", 0.6424, 0.5943, 0.5369], ["O", 0.0428, 0.9543, 0.79], ["Ti", 0.7462, 0.2632, 0.4617], ["Ti", 0.1886, 0.0466, 0.4449], ["O", 0.2836, 0.8468, 0.5198], ["O", 0.8098, 0.0932, 0.6163], ["O", 0.649, 0.6229, 0.6522], ["Ga", 0.7336, 0.7155, 0.3593], ["O", 0.8262, 0.2841, 0.6951], ["O", 0.4063, 0.3446, 0.5602], ["O", 0.6619, 0.2263, 0.3961], ["O", 0.2971, 0.3841, 0.3321], ["O", 0.3782, 0.5646, 0.6383], ["Ti", 0.2403, 0.1364, 0.5656], ["O", 0.905, 0.1174, 0.5265], ["O", 0.5066, 0.6621, 0.7949], ["Ga", 0.8562, 0.4296, 0.6447], ["O", 0.6473, 0.2624, 0.7935], ["O", 0.7715, 0.6842, 0.4324], ["O", 0.3241, 0.1871, 0.7894], ["O", 0.9708, 0.1772, 0.3297], ["O", 0.6691, 0.904, 0.7109], ["O", 0.2609, 0.6665, 0.3769], ["Ga", 0.3299, 0.5757, 0.7692], ["O", 0.0035, 0.7311, 0.7165], ["Ga", 0.9477, 0.6942, 0.4392], ["O", 0.8468, 0.7019, 0.3133], ["O", 0.5102, 0.4511, 0.7376], ["O", 0.7388, 0.1469, 0.3039], ["Ti", 0.7585, 0.0488, 0.3612], ["Ga", 0.9285, 0.5968, 0.3154], ["O", 0.6783, 0.9626, 0.835], ["O", 0.2232, 0.99, 0.6162], ["O", 0.968, 0.5767, 0.3908], ["O", 0.0041, 0.7506, 0.6075], ["O", 0.125, 0.3678, 0.5294], ["O", 0.1936, 0.5923, 0.4717], ["O", 0.8131, 0.405, 0.2973], ["Ga", 0.1086, 0.8061, 0.5459], ["O", 0.0415, 0.084, 0.4205], ["Ti", 0.1479, 0.2284, 0.36], ["Ti", 0.2104, 0.5509, 0.643], ["O", 0.0937, 0.8715, 0.4204], ["O", 0.9431, 0.3866, 0.4652], ["Ga", 0.9926, 0.2337, 0.5907], ["O", 0.6731, 0.36, 0.4915], ["Ga", 0.4841, 0.2159, 0.8312], ["Ga", 0.9331, 0.7542, 0.7835], ["Ti", 0.7962, 0.4085, 0.7671], ["Ga", 0.5396, 0.6338, 0.5957], ["O", 0.7604, 0.753, 0.7745], ["Ti", 0.2384, 0.9681, 0.7827], ["Ti", 0.4377, 0.4129, 0.3799], ["O", 0.9096, 0.1378, 0.7417], ["O", 0.4415, 0.1252, 0.5709], ["Ti", 0.1093, 0.6391, 0.7449], ["Ti", 0.0046, 0.2001, 0.4648], ["O", 0.0918, 0.6858, 0.2767], ["Ga", 0.6198, 0.5653, 0.7931], ["O", 0.0707, 0.4534, 0.3301], ["Ti", 0.9197, 0.2987, 0.293], ["O", 0.0939, 0.3542, 0.6515], ["O", 0.1379, 0.9755, 0.5177], ["O", 0.5414, 0.6334, 0.3756], ["O", 0.0422, 0.5558, 0.6718], ["O", 0.5497, 0.0617, 0.6675], ["O", 0.4152, 0.5972, 0.5368], ["Ti", 0.404, 0.0798, 0.6552], ["Ga", 0.6074, 0.4096, 0.5483], ["O", 0.9883, 0.6439, 0.506], ["O", 0.2676, 0.9526, 0.7092], ["Ga", 0.6021, 0.4425, 0.6742], ["Ti", 0.0424, 0.4991, 0.5282], ["Ga", 0.4566, 0.7461, 0.3771], ["Ti", 0.3181, 0.287, 0.7328], ["O", 0.2208, 0.388, 0.7507], ["O", 0.4425, 0.464, 0.4553], ["O", 0.9276, 0.9108, 0.6782], ["O", 0.9901, 0.4508, 0.7683], ["O", 0.5871, 0.4217, 0.3512], ["O", 0.8366, 0.1404, 0.4266], ["O", 0.4348, 0.2555, 0.6732], ["O", 0.6569, 0.1078, 0.5064], ["Ti", 0.4573, 0.0238, 0.519], ["Ga", 0.6539, 0.8457, 0.7819], ["O", 0.809, 0.5621, 0.8055], ["Ga", 0.7369, 0.8123, 0.6675], ["O", 0.3015, 0.2143, 0.397], ["O", 0.6848, 0.4053, 0.6123], ["O", 0.5303, 0.4256, 0.8449], ["O", 0.2107, 0.2089, 0.4948], ["O", 0.4591, 0.1319, 0.322], ["O", 0.132, 0.3505, 0.4158], ["O", 0.4889, 0.2087, 0.9033], ["O", 0.7602, 0.894, 0.3507], ["Ga", 0.7292, 0.0894, 0.6825], ["O", 0.1165, 0.16, 0.5967], ["H", 0.0976, 0.985, 0.3057], ["H", 0.2622, 0.092, 0.3103], ["H", 0.4464, 0.7841, 0.2669], ["H", 0.0016, 0.2554, 0.2041], ["H", 0.2743, 0.7098, 0.8299], ["H", 0.7119, 0.0567, 0.8219], ["H", 0.5735, 0.4434, 0.8798], ["H", 0.467, 0.1144, 0.9117]]}, "structure_after_r2scan": {"lattice_angstrom": [[10.97, 0.0, 0.0], [-5.485, 9.5, 0.0], [0.0, 0.0, 24.996]], "sites_fractional": [["W", 0.1405, 0.6051, 0.0695], ["S", 0.8061, 0.2711, 0.0068], ["S", 0.8065, 0.2721, 0.1321], ["W", 0.3065, 0.9375, 0.0708], ["S", 0.9736, 0.6054, 0.0069], ["S", 0.9735, 0.6042, 0.1326], ["W", 0.1412, 0.1051, 0.07], ["S", 0.8073, 0.7717, 0.0072], ["S", 0.8069, 0.7713, 0.1329], ["W", 0.3075, 0.4382, 0.0692], ["S", 0.9738, 0.1046, 0.0073], ["S", 0.9739, 0.1055, 0.1322], ["W", 0.4738, 0.7715, 0.0699], ["S", 0.1405, 0.4386, 0.0064], ["S", 0.1422, 0.4397, 0.1316], ["W", 0.4737, 0.2715, 0.07], ["S", 0.1409, 0.9382, 0.0075], ["S", 0.1398, 0.9381, 0.1332], ["W", 0.6407, 0.605, 0.07], ["S", 0.3075, 0.2708, 0.0068], ["S", 0.3074, 0.2723, 0.1326], ["W", 0.8066, 0.9377, 0.07], ["S", 0.4746, 0.6055, 0.0069], ["S", 0.4733, 0.6043, 0.1325], ["W", 0.6403, 0.1044, 0.0702], ["S", 0.3075, 0.7724, 0.0072], ["S", 0.3067, 0.7703, 0.133], ["W", 0.8068, 0.4384, 0.0695], ["S", 0.4725, 0.1028, 0.0085], ["S", 0.474, 0.1051, 0.1332], ["W", 0.9737, 0.7716, 0.0701], ["S", 0.6398, 0.4383, 0.007], ["S", 0.6407, 0.4383, 0.1327], ["W", 0.9738, 0.2725, 0.0695], ["S", 0.6404, 0.9381, 0.0072], ["S", 0.6402, 0.9377, 0.133], ["O", 0.3942, 0.0675, 0.4512], ["O", 0.2012, 0.6304, 0.5747], ["O", 0.9279, 0.3975, 0.58], ["Ga", 0.6407, 0.3002, 0.3262], ["O", 0.1282, 0.7872, 0.7994], ["Ga", 0.0215, 0.3357, 0.7229], ["O", 0.7187, 0.8657, 0.4989], ["O", 0.5129, 0.9021, 0.5458], ["O", 0.9858, 0.3047, 0.2281], ["Ga", 0.0128, 0.0608, 0.739], ["O", 0.5536, 0.9555, 0.3768], ["O", 0.2281, 0.6312, 0.8112], ["O", 0.4758, 0.7521, 0.4531], ["O", 0.6711, 0.8441, 0.6013], ["O", 0.2813, 0.6716, 0.7114], ["O", 0.7773, 0.4919, 0.7051], ["Ti", 0.1045, 0.5215, 0.406], ["O", 0.178, 0.097, 0.3078], ["Ti", 0.7175, 0.9885, 0.5493], ["Ti", 0.6185, 0.6875, 0.475], ["Ga", 0.2149, 0.6491, 0.3028], ["Ti", 0.3208, 0.4149, 0.5099], ["Ga", 0.4804, 0.0749, 0.3865], ["O", 0.4054, 0.7218, 0.2927], ["Ti", 0.3608, 0.7336, 0.5111], ["O", 0.3925, 0.026, 0.8215], ["O", 0.1791, 0.1579, 0.7029], ["Ti", 0.0759, 0.8842, 0.6633], ["O", 0.6479, 0.6087, 0.5377], ["O", 0.0518, 0.9687, 0.7913], ["Ti", 0.7511, 0.2781, 0.462], ["Ti", 0.1901, 0.0601, 0.445], ["O", 0.2869, 0.86, 0.522], ["O", 0.8145, 0.1071, 0.6153], ["O", 0.6567, 0.6409, 0.6528], ["Ga", 0.7365, 0.7267, 0.3593], ["O", 0.832, 0.2938, 0.6943], ["O", 0.4112, 0.3606, 0.5598], ["O", 0.6645, 0.2401, 0.397], ["O", 0.3008, 0.3953, 0.3305], ["O", 0.3827, 0.5725, 0.6372], ["Ti", 0.246, 0.1527, 0.5652], ["O", 0.9107, 0.1326, 0.5263], ["O", 0.5169, 0.6839, 0.794], ["Ga", 0.8626, 0.4432, 0.6449], ["O", 0.6483, 0.2791, 0.7899], ["O", 0.7728, 0.6938, 0.4323], ["O", 0.3323, 0.2044, 0.7903], ["O", 0.9713, 0.1875, 0.3321], ["O", 0.6802, 0.9251, 0.7101], ["O", 0.2661, 0.6782, 0.3762], ["Ga", 0.3405, 0.5939, 0.768], ["O", 0.0088, 0.7464, 0.716], ["Ga", 0.9499, 0.7053, 0.4386], ["O", 0.85, 0.712, 0.3139], ["O", 0.5196, 0.4675, 0.7383], ["O", 0.74, 0.1601, 0.3062], ["Ti", 0.7633, 0.061, 0.3624], ["Ga", 0.932, 0.6075, 0.3148], ["O", 0.7008, 0.9874, 0.8332], ["O", 0.2285, 0.0087, 0.6165], ["O", 0.9724, 0.5883, 0.3905], ["O", 0.0105, 0.7699, 0.6075], ["O", 0.1298, 0.3817, 0.5279], ["O", 0.1979, 0.6076, 0.4712], ["O", 0.818, 0.416, 0.2971], ["Ga", 0.1099, 0.8203, 0.545], ["O", 0.0451, 0.0971, 0.4204], ["Ti", 0.1534, 0.2401, 0.3591], ["Ti", 0.2163, 0.5627, 0.6431], ["O", 0.096, 0.8833, 0.4212], ["O", 0.9496, 0.399, 0.4647], ["Ga", 0.9968, 0.2488, 0.5907], ["O", 0.6813, 0.378, 0.4917], ["Ga", 0.4927, 0.235, 0.8322], ["Ga", 0.9415, 0.7701, 0.7837], ["Ti", 0.8021, 0.426, 0.768], ["Ga", 0.546, 0.6483, 0.5959], ["O", 0.7692, 0.7691, 0.7726], ["Ti", 0.2467, 0.9843, 0.7835], ["Ti", 0.4426, 0.4278, 0.3786], ["O", 0.9268, 0.1589, 0.7503], ["O", 0.4452, 0.1431, 0.5698], ["Ti", 0.1166, 0.6551, 0.7432], ["Ti", 0.0097, 0.2161, 0.4644], ["O", 0.0957, 0.6973, 0.2768], ["Ga", 0.6271, 0.584, 0.7936], ["O", 0.0756, 0.4644, 0.329], ["Ti", 0.9225, 0.3075, 0.2932], ["O", 0.0978, 0.367, 0.6524], ["O", 0.1396, 0.9898, 0.5178], ["O", 0.5433, 0.6438, 0.373], ["O", 0.0496, 0.5723, 0.6704], ["O", 0.549, 0.0716, 0.6639], ["O", 0.4246, 0.6136, 0.5358], ["Ti", 0.4051, 0.096, 0.6557], ["Ga", 0.6121, 0.4232, 0.5488], ["O", 0.992, 0.6565, 0.5059], ["O", 0.2733, 0.9668, 0.7093], ["Ga", 0.6112, 0.4606, 0.6746], ["Ti", 0.0474, 0.5131, 0.5277], ["Ga", 0.4625, 0.7597, 0.3764], ["Ti", 0.3273, 0.3041, 0.7333], ["O", 0.232, 0.4063, 0.75], ["O", 0.4483, 0.4782, 0.4545], ["O", 0.9361, 0.9316, 0.679], ["O", 0.9963, 0.4675, 0.7668], ["O", 0.5896, 0.4303, 0.3506], ["O", 0.8395, 0.1533, 0.4275], ["O", 0.4429, 0.274, 0.6731], ["O", 0.6615, 0.1239, 0.5073], ["Ti", 0.4608, 0.0377, 0.5192], ["Ga", 0.6663, 0.8657, 0.781], ["O", 0.8173, 0.5796, 0.8059], ["Ga", 0.7459, 0.8312, 0.6667], ["O", 0.3053, 0.2294, 0.3974], ["O", 0.691, 0.4199, 0.6125], ["O", 0.537, 0.4451, 0.8452], ["O", 0.2175, 0.2237, 0.4942], ["O", 0.4611, 0.1423, 0.3227], ["O", 0.1394, 0.3651, 0.4154], ["O", 0.5206, 0.2384, 0.9031], ["O", 0.7618, 0.9042, 0.3511], ["Ga", 0.7259, 0.1023, 0.6792], ["O", 0.1225, 0.1774, 0.5962], ["H", 0.1089, 0.9994, 0.3012], ["H", 0.273, 0.1071, 0.3097], ["H", 0.4539, 0.7839, 0.2631], ["H", 0.9772, 0.2246, 0.2082], ["H", 0.2718, 0.7164, 0.8321], ["H", 0.7742, 0.0787, 0.8215], ["H", 0.5758, 0.4618, 0.8809], ["H", 0.5136, 0.1504, 0.9129]]}, "definitions": "The barrier for holes is the channel's valence edge less the insulator's, and that for electrons is the insulator's conduction edge less the channel's. By our own rule, the glass's valence edge passes over one filled level for every 20 anions, which in oxides usually puts it 0.2 to 0.7 eV under the highest, and with nitrogen can put it further. Its conduction edge passes over up to as many empty levels that are spread over fewer than ten atoms.", "run_times": ["r²SCAN and HSE06 on the channel in our DFT code, 2 runs (3 to 12 atoms): 22 to 28 s each on 16 vCPUs (AMD EPYC, Intel Xeon).", "melt, quench and vibrations of the glass with PET-MAD, 6 runs (110 atoms): 2,395 to 4,242 s each on 4 vCPUs (AMD EPYC).", "r²SCAN relaxation of the glass in our DFT code, 6 runs (110 atoms): 220 to 949 s each on 16 vCPUs (AMD EPYC, Intel Xeon).", "levels of the glass in our DFT code, once with HSE06 and twice with dielectric-dependent PBE0, 6 runs (110 atoms): 337 to 811 s each on 16 vCPUs (AMD EPYC, Intel Xeon).", "melt and quench of the film with PET-MAD, 16 runs (133 atoms): 2,153 to 2,574 s each on 4 vCPUs (AMD EPYC).", "relaxation of the sheet on the film with PET-MAD and D3, 16 runs (169 atoms): 456 to 1,053 s each on 4 vCPUs (AMD EPYC).", "r²SCAN+rVV10 relaxation of the stack in our DFT code, 16 runs (169 atoms): 63 to 134 s each on 16 vCPUs (AMD EPYC, Intel Xeon)."]}